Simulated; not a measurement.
{"formula": "Cu9Ta16O48", "space_group": "Fmmm", "property": "magnetic ground state among collinear orders", "method": {"name": "r²SCAN+U (U = 3 eV on Cu)", "program": "dft", "known_error": "It can choose the wrong order, or give one to a crystal that really has none, and on three antiferromagnets of divalent Cu in our tests, r²SCAN with a U made the strongest coupling 1.3 to 1.9 times the measured one. Its competing phases and elements may have used any of our builds. Put on one zero, their energies agreed within 0.13 meV per atom in nine of ten, but about one magnetic run in fifty ended in another state."}, "notes": ["The moments are spins alone, and a site's is that within a sphere whose radius is about 0.4 of its atom's shortest bond.", "A label such as Cu1 counts that element's sites, in the structure's order.", "The values with spin–orbit coupling rest on a further run, with no atom moved and the spins started along c. All the others leave it out."], "caution": "Some of these results are doubtful; see the notes after them.", "structure": {"cell": {"a": 15.057, "b": 15.073, "c": 15.076}, "sites": [["Cu", "4a", 0, 0, 0], ["Cu", "8d", 0.25, 0, 0.25], ["Cu", "8f", 0.25, 0.25, 0.25], ["Cu", "8g", 0.2482, 0, 0], ["Cu", "8h", 0, 0.2505, 0], ["Ta", "32p", 0.1219, 0.1233, 0.3757], ["Ta", "32p", 0.1238, 0.1272, 0.1259], ["O", "16m", 0, 0.146, 0.1516], ["O", "16m", 0, 0.1474, 0.3475], ["O", "16n", 0.0944, 0, 0.0934], ["O", "16n", 0.1, 0, 0.3976], ["O", "16o", 0.0988, 0.1586, 0], ["O", "16o", 0.0994, 0.3425, 0], ["O", "32p", 0.1561, 0.0931, 0.2494], ["O", "32p", 0.1584, 0.2497, 0.3453], ["O", "32p", 0.2493, 0.0946, 0.0914]], "relaxed_in": "r²SCAN+U (U = 3 eV on Cu)", "starting_structure": "a calculated one from the Materials Project"}, "values": {"magnetic_order": "ferromagnetic", "kind_of_order_is_decided_in_this_method": false, "net_moment_μB_per_formula_unit": 7.0, "magnetisation_T": 0.095, "site_moments_μB": {"Cu1": 0.62, "Cu2": 0.59, "Cu3": 0.59, "Cu4": 0.7, "Cu5": 0.36, "O3": 0.05, "O5": 0.03, "O6": 0.03, "O7": 0.05, "O8": 0.05, "O9": 0.06}, "spin_polarisation_at_fermi_level_percent": -100, "whole_band_gap_of_the_insulating_spin_eV": 2.7, "with_spin_orbit": {"sizes_of_spin_moments_μB": {"Cu": {"from": 0.37, "to": 0.7}}, "net_spin_moment_μB_per_formula_unit": 6.98}, "without_it_on_the_same_k_points": {"sizes_of_spin_moments_μB": {"Cu": {"from": 0.37, "to": 0.7}}, "net_spin_moment_μB_per_formula_unit": 7.0}, "list_of_orders": [{"order": "parallel spins", "energy_meV_per_magnetic_atom": 0}, {"order": "spins opposed in none of the Cu1–Cu4 pairs at 3.74 Å, all of the Cu2–Cu3 pairs at 3.77 Å and all of the Cu1–Cu5 pairs at 3.78 Å", "energy_meV_per_magnetic_atom": 1.1}, {"order": "spins opposed in all of the Cu1–Cu4 pairs at 3.74 Å, none of the Cu2–Cu3 pairs at 3.77 Å and all of the Cu1–Cu5 pairs at 3.78 Å", "energy_meV_per_magnetic_atom": 2.8}]}, "ground_state": {"method": "r²SCAN+U", "program": "dft", "energy_above_hull_meV_per_atom": 5}, "notes_on_the_results": {"notes": ["By their coarse meshes of k-points, the list's energies can be several meV off.", "The polarisation is averaged over about 0.1 eV, and is negative since it favours the minority spin.", "The magnetic order is undecided, since the lowest states are too close to rank with confidence. One of them has a net moment of 1.9 μB per formula unit, and the values are for another.", "This is the lowest state found from 18 collinear starts. The list's distances and energies, per Cu, are from rougher runs with fewer k-points, on the structure relaxed from parallel spins. With the full k-points, and relaxed only where that promised a gain, the best other state lies 1.0 meV per Cu higher. The list leaves out further states, from +2.8 up.", "The electrons with a U may settle in several states, and this is the lowest that a search found in this cell.", "The ground state's Fermi level lies about 0.4 eV above a gap of about 1.1 eV, with 2 electrons between them for every 73 atoms, and about 0.5 eV below a gap of about 0.8 eV, with 7 holes between them for every 73 atoms. It is a half-metal, with its gap in the majority spin.", "The crystal comes out as a metal with its U, which suits insulators: a U favours moments, and an order of charges or orbitals that would open a gap can be missed."]}}